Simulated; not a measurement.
{"formula": "Mn2Pt9As", "space_group": "P4/mmm", "property": "electric field gradients and quadrupole couplings", "method": {"name": "r²SCAN", "program": "dft", "known_error": "In our tests on 74 crystals, none a known magnet or with a U, 83 quadrupole couplings lay typically 10% from the measured ones, but small ones can be far off, and in four salts with nearly degenerate d orbitals Fe's Mössbauer splittings were mostly 1.6 to 3 times too large."}, "notes": ["The gradients are for atoms at rest. Vzz is the tensor's principal value of largest size. A coupling is the size of eQVzz/h, for the isotope's tabulated quadrupole moment Q (Stone, IAEA, INDC(NDS)-0833, 2021). A site's number counts its element's sites in the structure's order.", "Spin–orbit coupling is left out, which can move the gradients at and beside Pt. In our tests it moved some heavy elements' by next to nothing, and Bi's in Bi₂Se₃ by over half.", "The gradients are those of the magnetic state, whose order, uneven filling of the orbitals or slight distortion can give a site a gradient or an asymmetry that the structure's symmetry forbids. Where it makes a site's atoms differ, the largest is given. An NQR line leaves out the hyperfine field of that order, which would split it.", "The remaining notes are on the crystal's structure and ground state.", "r²SCAN can give a metal moments that are too large, or that the real one lacks, and can choose the wrong order."], "caution": "Some of these results are doubtful; see the notes after them.", "values": {"sites": {"Mn": {"Vzz_1e21_V_per_m2": 0.01}, "Pt1": {"Vzz_1e21_V_per_m2": null}, "Pt2": {"Vzz_1e21_V_per_m2": null}, "Pt3": {"Vzz_1e21_V_per_m2": null}, "Pt4": {"Vzz_1e21_V_per_m2": null}, "As": {"Vzz_1e21_V_per_m2": 1.97, "asymmetry": 0.0, "Vzz_axis": "along c", "isotope": "75As", "quadrupole_coupling_size_MHz": 14.9, "highest_NQR_line_MHz": 7.43}}}, "structure": {"cell": {"a": 3.91, "c": 11.923}, "sites": [["Mn", "2g", 0, 0, 0.3373], ["Pt", "1c", 0.5, 0.5, 0], ["Pt", "2e", 0, 0.5, 0.5], ["Pt", "2h", 0.5, 0.5, 0.3353], ["Pt", "4i", 0, 0.5, 0.1715], ["As", "1a", 0, 0, 0]], "relaxed_in": "r²SCAN", "starting_structure": "a guess, made by putting other elements into a known structure and scaling its cell"}, "ground_state": {"method": "r²SCAN", "program": "dft", "energy_above_hull_meV_per_atom": 88, "magnetic_order": "ferromagnetic", "kind_of_order_is_decided_in_this_method": false}, "notes_on_the_results": {"notes": ["In 10²¹ V/m², Vzz comes out as −22.0 (asymmetry 0.00) at Pt1, −2.68 (asymmetry 0.21) at Pt2, −2.24 (asymmetry 0.00) at Pt3 and −11.2 (asymmetry 0.13) at Pt4. That isn't given as a value, since it's what is left of large parts that cancel, on which our codes have disagreed.", "By Löwdin's projections, As's p orbital along the axis of Vzz holds 1.07 electrons, and the two across it 1.08 each on average. These counts move charge from anions to cations, so they compare only between sites with like neighbours, and to about 0.03 electron. In our tests an imbalance of under 0.2 electron followed the gradient poorly.", "At Mn, a coarser mesh of k-points may change the gradient by up to a quarter, or by 0.04 × 10²¹ V/m² where it is small.", "At Mn the asymmetry comes out as 0.00, and 55Mn's coupling and highest NQR line as 0.055 and 0.016 MHz. Only Vzz is given as a value, and it shows only that the gradient is near zero, since in a metal so small a one may be mostly the k-mesh's noise.", "The remaining notes are on the crystal's structure and ground state.", "The magnetic order is undecided, since the lowest states are too close to rank with confidence."]}, "run_times": {"this_property": ["r²SCAN single point with electric field gradients, 2 runs (12 atoms, spin-polarised): 24 s (486 k-points) and 84 s (1,014 k-points) on 16 vCPUs.", "r²SCAN single point (12 atoms, 648 k-points, spin-polarised): 58 s on 16 vCPUs (Intel Xeon).", "Together these used 44 vCPU-minutes."]}}